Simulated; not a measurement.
{"step": "CH2CC* → CHCC* + H*", "face": "PtSi(011)", "about": "Part of a network of reactions for the thermal atomic layer deposition of PtSi on itself. The slab was cut from the crystal at rev-vdW-DF2's lattice (a = 5.657, b = 3.626, c = 5.967 Å), and is 8.2 Å thick, with its lowest 50% of atoms held and Si outermost. In rev-vdW-DF2 it had the lowest surface energy of 37 endings of 9 low-index faces that aren't polar, each in its smallest cell, at chemical potentials midway between those of the film's equilibria with its two neighbouring solids. In rev-vdW-DF2's tests of this slab with Cl, CO and an adatom, a finer k-mesh than the energies' moved an energy of adsorption by up to 0.02 eV (1.4%), and more held layers by 0.11 eV (9.7%), where the percentages are of those energies' mean size.", "method": "Plane-wave PAW DFT in our DFT code. rev-vdW-DF2 made the structures and vibrations, from starts that learned potentials proposed, and r²SCAN+rVV10, optB88-vdW and RPBE are single points on those structures. optB88-vdW is close kin to rev-vdW-DF2, so their agreement shows little, and RPBE has no dispersion, so it binds large fragments too weakly. A star marks what is adsorbed. Each fragment is alone in its cell on a clean face, where a film that grows is crowded and rough. Energies are electronic, with no zero-point energy unless they say so. The slab is Pt48Si48, with its lowest 48 atoms held, in a cell of 1.58 nm² by 25 Å, with a dipole correction. Its k-mesh is 2×2 shifted for structures and 2×2 shifted for energies, which are extrapolated from a Gaussian smearing of 0.2 eV. Each energy had a search for lower electronic states. rev-vdW-DF2's also tested for a magnet, and the other methods have spin only where it found one. Wavenumbers are with the slab held still, so by the reduced mass the stretch of a bond to one of its atoms is too low, by up to about half where that atom is much the lighter. Reactants and products are each at their lowest found, and apart, from runs that aren't among those timed here. Atoms count as bonded within 1.22 times the sum of their covalent radii plus 0.1 Å, and hollows of different stacking aren't told apart.", "search": "The learned potential PET-MAD began 18 scans and 40 guesses with the bonds half made, and refined the lowest, which it also tried at 24 other places. Another learned potential climbed from 32 copies of the lowest tops. DFT tried 2 of the lowest paths, and a lower one may exist. Moves between sites and conformers are taken to be faster than the step. One calculator jumped between all these structures, which is the likely cause of any warning on its trajectory's energy.", "known_errors": ["Against 15 barriers of small molecules on Ru, Rh, Ir and NiAl, derived from measurements (three are those of functionals that match molecular beams, one of them RPBE), the mean absolute error was 0.41 eV (46% of the mean size) in rev-vdW-DF2, 0.50 (55%) in r²SCAN+rVV10, 0.35 (39%) in optB88-vdW and 0.16 (18%) in RPBE. On average rev-vdW-DF2 put the 7 from the gas 0.56 eV (77%) too low, the 5 splittings on the surface 0.29 eV (31%) too low and the 3 recombinations 0.28 eV (22%) too high. In rev-vdW-DF2, 29 differences between them of over 0.2 eV (0.87 on average) were 58% off, and 86% had the right sign. So rev-vdW-DF2 missed our pass mark (0.2 eV and 25%, with differences under 50% off and 85% right in sign). RPBE met it. Trends between faces are barely tested. No measured case had a halogen, a precursor or a large ligand, or was on Mo or a silicide.", "A random 162 steps were searched again on PET-MAD alone, about three times as hard and from another seed. In rev-vdW-DF2 its top was over 0.1 eV lower (about 14% of a typical barrier) in 24, and that much higher in 11. Only 10 of the lower ones were converged saddles that lead to the products, and those were at most 0.5 eV lower.", "As a test of the program alone, VASP made r²SCAN+rVV10 single points on the same structures for 1099 steps of smaller fragments without spin. Its barriers differed from our DFT code's by a mean 0.004 eV (0.6% of their mean size), and by at most 0.03."], "outcome": "The top is a saddle that was converged on DFT's forces, with a negative curvature along its mode. DFT relaxations from its two sides gave the structures before and after it. Those could stop at 0.05 eV/Å, so either may be a shelf and no true minimum.", "top_above_the_reactants_eV": {"rev-vdW-DF2": 1.73, "r²SCAN+rVV10": 1.82, "optB88-vdW": 1.77, "RPBE": 1.84, "range": "0.11 eV, 6% of their mean size (0.09 eV without RPBE)"}, "reaction_energy_eV": {"rev-vdW-DF2": 0.77, "r²SCAN+rVV10": 0.73, "optB88-vdW": 0.75, "RPBE": 0.77, "range": "0.04 eV, 5% of their mean size (0.04 eV without RPBE)", "signs": "agree"}, "rates": {"about": "By transition-state theory, at kT/h over the highest in free energy of the top and the two sides, with no tunnelling, diffusion or count of equivalent paths. Where two fragments meet, a constant is per site, and is to be multiplied by both coverages. The adsorbate's atoms vibrate harmonically on a rigid slab, with imaginary modes and those under 50 cm⁻¹ raised to that, which understates the entropy of what is loosely bound.", "°C": [200, 300, 400], "forward": {"rev-vdW-DF2_zero_point_change_to_the_top_eV": -0.18, "rev-vdW-DF2_prefactor_over_the_top_at_300_°C_per_s": "5.1e+12", "log10_rate_constant_per_s": {"rev-vdW-DF2": [-3.8, -0.9, 1.2], "r²SCAN+rVV10": [-4.8, -1.7, 0.5], "optB88-vdW": [-4.3, -1.3, 0.8], "RPBE": [-5.0, -1.9, 0.3], "range": [1.2, 1.0, 0.9], "range_without_RPBE": [1.0, 0.8, 0.7]}}, "backward": {"rev-vdW-DF2_zero_point_change_to_the_top_eV": -0.05, "rev-vdW-DF2_prefactor_over_the_top_at_300_°C_per_s": "2.8e+12", "log10_rate_constant_per_s": {"rev-vdW-DF2": [2.8, 4.5, 5.7], "r²SCAN+rVV10": [1.4, 3.3, 4.7], "optB88-vdW": [2.1, 3.9, 5.2], "RPBE": [1.6, 3.5, 4.8], "range": [1.4, 1.2, 1.0], "range_without_RPBE": [1.4, 1.2, 1.0]}}}, "in_rev-vdW-DF2": {"apart": {"CH2CC*": "C to 1 Si (×2)", "CHCC*": "C to 1 Si (×2)", "H*": "H to 1 Si"}, "along_the_path": {"before": {"eV_against_the_top_on_the_structures_mesh": -1.73, "parting_C3–H4_Å": 1.1, "bonded": "C to 1 Si (×2)"}, "top": {"eV_against_the_top_on_the_structures_mesh": 0.0, "parting_C3–H4_Å": 1.81, "bonded": "C to 1 Si (×2); H to 1 Pt"}, "after": {"eV_against_the_top_on_the_structures_mesh": -0.09, "parting_C3–H4_Å": 2.6, "bonded": "C to 1 Si (×2); H to 1 Pt"}}, "at_the_top": {"bonds_to_the_slab_Å": {"C1–Si(s)": [1.81], "C3–Si(s)": [1.88], "H4–Pt(s)": [1.7]}, "own_bonds_Å": {"C1–C2": 1.27, "C2–C3": 1.37, "C3–H5": 1.09}, "bader_charge_e": -1.56, "bader_charges_e": {"C1": -0.68, "C2": -0.32, "C3": -0.7, "H4": 0.05, "H5": 0.09}, "work_function_eV": {"clean": 5.07, "with_it": 5.14}, "d_band_centre_of_the_bonded_atoms_when_clean_eV": -3.28, "largest_move_of_a_slab_atom_Å": 0.1, "wavenumbers_cm-1": "398i 120 179 280 413 480 550 601 631 810 1035 1150 1286 1839 3094", "structure_Å": "C1 0.00 0.00 1.62; C2 0.05 -1.23 1.92; C3 0.13 -2.59 1.73; H4 1.42 -2.30 0.49; H5 0.47 -3.32 2.46; Si(s) 0.67 0.40 -0.01; Si(s) -0.55 -2.98 0.02; Pt(s) 1.47 -1.79 -1.13"}}, "run_times": ["a search for a fragment's poses with the learned potential PET-MAD (101 atoms): 727 s on 16 vCPUs (Intel Xeon).", "a search for a step's saddles with the learned potential PET-MAD (101 atoms): 459 s on 16 vCPUs (AMD EPYC).", "rev-vdW-DF2 search for a saddle and its ends in our DFT code, with the learned potential PET-MAD choosing the steps (101 atoms): 1,157 s on 16 vCPUs (Intel Xeon).", "rev-vdW-DF2 relaxation of a slab in our DFT code (96 atoms): 43 s on 16 vCPUs (AMD EPYC).", "rev-vdW-DF2 single point on a slab in our DFT code, with a search for lower electronic states, 3 runs (96 to 101 atoms): 25 to 295 s each on 16 vCPUs (AMD EPYC).", "r²SCAN+rVV10 single point on a slab in our DFT code, with a search for lower electronic states, 2 runs (96 to 101 atoms): 137 to 476 s each on 16 vCPUs (AMD EPYC, Intel Xeon).", "optB88-vdW single point on a slab in our DFT code, with a search for lower electronic states, 2 runs (96 to 101 atoms): 42 to 84 s each on 16 vCPUs (AMD EPYC).", "RPBE single point on a slab in our DFT code, with a search for lower electronic states, 2 runs (96 to 101 atoms): 25 to 107 s each on 16 vCPUs (AMD EPYC, Intel Xeon).", "searches for saddles and their ends with a learned potential, and not DFT (101 atoms): 23 s on one shared H100.", "rev-vdW-DF2 force constants of an adsorbate by finite differences in our DFT code (101 atoms): 701 s on 16 vCPUs (AMD EPYC)."]}